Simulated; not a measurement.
{"material": "amorphous SiO₂/largely crystalline HfO₂ with an oxide layer of 50% Lu and 50% Mo", "family": "dipole layers between amorphous silica and largely crystalline hafnia", "design": {"dopant": "Lu", "codopant": "Mo", "share": 50}, "added_cations_1e14_per_cm2": {"Lu": 3.63, "Mo": 3.63}, "method": "Learned potentials made this structure. NEP89 quenched the two films, and PET-MAD relaxed them, and then, with every mass set to 25 u, melted the middle of the stack at 5000 K, held it at 3200 K for 4.5 ps, cooled it to 1400 K in 9 ps and then to 100 K, and relaxed it. r²SCAN at 500 eV (PAW, Γ point, dipole correction) then relaxed it for up to 12 steps, towards 0.12 eV/Å. Atoms tagged 0 stayed where the potentials put them, and those tagged 2 moved as one body. The undoped stacks' and crystalline oxides' values were calculated beforehand in the DFT code, with the same PAW files. A threshold shift is the vacuum step of a blank, which is the same stack with a layer of HfO₂, less this stack's.", "check_against_measurements": "This method missed its check: for six elements, differences between mean shifts were 0.32 V off, where 0.25 was allowed and predicting no change gives 0.44. That supports a large change's direction, and not its size. The other quantities are unchecked. No measured shift was compared for Lu. No measured shift was compared for Mo.", "limits": "There is no silicon channel, gate metal or fixed charge, and the layer was put at the interface by hand. The potentials have no explicit long-range electrostatics. PET-MAD's energies favour large dipoles more than r²SCAN's do, so it probably exaggerates differences between layers. The slab's free faces can set its gap. The melt's height is fixed by an assumed volume for each oxide, which the added thickness mostly repeats.", "note": "This is one small glass. Its step scatters from glass to glass by 0.6 to 1.2 V, depending on the layer, so only the mean of many is a prediction. A state's shares are as the DFT code divides it among the atoms, and another division would give other shares.", "zero_of_the_shifts": "The blank only adds HfO₂ to HfO₂, which should shift nothing, yet its vacuum step lies 0.26 ± 0.05 V from that of the stack with no layer, for an unknown cause. So the zero of these shifts is unsure by about that much, and those from the blank were mostly more negative than the measured ones. This layer's mean shift is negative from the blank and positive from the stack with no layer, so the calculation doesn't show which way it moves a threshold.", "threshold_shift_of_all_cells_V": {"mean": -0.122, "standard_error": 0.081, "cells": 127, "mean_from_the_stack_with_no_layer": 0.147}, "r2SCAN": {"vacuum_step_hafnia_less_silica_eV": -2.463, "slab_gap_eV": 1.192, "highest_filled_state_shares": {"O": 0.93, "Si": 0.04, "Hf": 0.0, "Lu": 0.03, "Mo": 0.0}, "lowest_empty_state_shares": {"O": 0.36, "Si": 0.01, "Hf": 0.01, "Lu": 0.02, "Mo": 0.6}, "threshold_shift_V": 1.186, "largest_force_left_eV_per_angstrom": 0.219, "dopants": {"Lu": {"effective_coordination_number": 5.04, "oxygen_bond_angstrom": 2.198, "share_of_its_oxygens_on_Si": 0.41, "share_of_its_oxygens_on_Hf": 0.41}, "Mo": {"effective_coordination_number": 3.91, "oxygen_bond_angstrom": 1.781, "share_of_its_oxygens_on_Si": 0.25, "share_of_its_oxygens_on_Hf": 0.38}}, "Si_O_Si_bridges": 42, "oxygens_on_one_Si": 12, "O_O_bonds": 0}, "structure_from_the_learned_potentials": {"cell_angstrom": [10.5, 10.5, 30.0], "elements": "O O O O O O Si O Si Si Si O O O O O Si Si Si O O O O O O Si Si Si O O O Si O O O O Si O O O O Si O O O O Si Si O O Si Si O O Si O O O O O Si Si Si Si O O O Si O O O Si O O Hf O O Hf Hf Hf O O O Hf O O O O Hf O O O Hf O O Hf O O O O Hf O Hf O O Hf O O O O O O Hf Hf Hf O Hf Hf O O O Hf Hf O Hf O O O Hf O Hf O O O O O O O O Hf Hf O O Hf O O O O O O Lu O O O O O O Mo Lu O O O O Lu Mo Lu Mo O Mo O", "tags": "01000110010010111010110110011101111010000110111101110000110000011010101022221112112112212212212122211122122221112211111112221112121121212122221111111111111111111111111111", "positions_angstrom": [[2.609, 7.785, 8.265], [6.573, 6.116, 17.002], [5.663, 5.964, 8.482], [4.306, 8.141, 6.317], [8.296, 1.01, 6.153], [5.839, 5.489, 11.985], [8.037, 0.134, 11.222], [8.242, 5.737, 7.477], [5.286, 4.387, 8.416], [8.185, 2.541, 13.185], [10.488, 8.053, 6.431], [6.395, 3.799, 7.406], [1.409, 2.85, 12.418], [2.153, 3.563, 5.697], [3.143, 3.551, 10.615], [1.239, 9.796, 9.475], [1.769, 4.005, 11.393], [8.825, 5.439, 5.99], [1.298, 8.201, 9.106], [3.838, 4.085, 7.754], [4.536, 1.275, 9.944], [2.016, 5.387, 12.232], [0.274, 1.742, 5.986], [7.889, 1.616, 11.847], [7.36, 9.294, 14.885], [6.728, 1.001, 6.484], [0.624, 3.317, 6.231], [9.935, 0.733, 15.178], [7.73, 6.604, 9.793], [9.506, 10.436, 10.622], [6.477, 1.127, 8.111], [5.639, 0.327, 9.214], [5.152, 2.056, 18.901], [6.753, 10.327, 10.28], [4.769, 2.394, 12.284], [6.797, 8.0, 7.501], [10.453, 3.423, 9.284], [1.538, 8.068, 5.913], [9.853, 0.628, 8.181], [2.889, 5.972, 6.241], [6.051, 10.086, 6.06], [2.167, 6.944, 11.912], [0.609, 1.97, 9.828], [4.785, 4.361, 5.337], [5.65, 0.05, 13.281], [0.722, 4.466, 10.273], [4.485, 2.705, 10.706], [0.109, 0.465, 9.568], [9.567, 6.902, 5.693], [8.894, 3.596, 9.523], [6.704, 9.319, 13.364], [5.129, 6.618, 12.787], [9.976, 4.324, 5.661], [4.895, 9.647, 8.381], [7.15, 6.618, 8.294], [6.222, 2.207, 5.5], [1.327, 7.834, 13.06], [1.493, 7.413, 10.522], [7.487, 4.775, 5.228], [0.604, 3.731, 7.785], [3.409, 4.463, 6.22], [5.507, 8.925, 7.063], [6.265, 3.812, 5.786], [5.436, 1.634, 13.561], [3.732, 7.255, 12.196], [0.049, 7.833, 8.082], [5.58, 3.672, 9.891], [2.859, 7.511, 6.681], [8.416, 4.011, 12.675], [9.984, 9.557, 6.082], [7.957, 9.546, 12.413], [9.77, 0.587, 6.574], [8.765, 3.614, 22.758], [1.772, 8.865, 22.765], [7.016, 10.279, 23.244], [3.516, 1.219, 24.772], [8.748, 5.204, 19.095], [3.425, 0.718, 19.466], [1.642, 3.171, 20.645], [5.267, 2.366, 24.346], [0.093, 4.824, 21.0], [1.864, 4.539, 19.074], [3.521, 8.91, 24.724], [4.659, 1.95, 16.863], [6.944, 4.849, 21.005], [1.768, 6.143, 22.956], [7.018, 6.47, 24.768], [10.292, 7.585, 20.2], [7.017, 5.029, 23.242], [1.768, 3.615, 22.761], [6.479, 0.612, 17.121], [5.27, 3.612, 22.76], [3.517, 10.278, 23.247], [7.207, 7.582, 20.466], [8.767, 8.863, 22.762], [6.851, 6.031, 19.248], [0.019, 6.47, 24.77], [5.266, 0.892, 22.958], [7.018, 1.22, 24.768], [1.711, 4.036, 15.143], [0.2, 5.885, 19.229], [2.345, 10.416, 13.233], [8.766, 2.367, 24.343], [3.519, 3.661, 24.718], [3.486, 7.458, 20.953], [1.77, 7.614, 24.348], [1.768, 0.893, 22.957], [0.017, 1.221, 24.77], [3.519, 6.468, 24.768], [3.519, 2.224, 20.901], [5.147, 8.609, 16.443], [3.535, 4.753, 21.119], [0.017, 10.28, 23.246], [3.518, 5.029, 23.242], [8.828, 8.944, 20.682], [8.66, 10.272, 19.229], [5.187, 3.388, 20.653], [3.545, 5.986, 19.516], [2.052, 8.755, 15.603], [1.716, 1.73, 19.195], [5.23, 4.746, 19.105], [5.268, 7.615, 24.344], [1.768, 2.366, 24.346], [0.017, 8.911, 24.721], [5.278, 8.613, 20.663], [3.467, 9.98, 21.123], [6.902, 2.27, 20.922], [8.767, 0.89, 22.956], [1.729, 8.601, 20.621], [5.266, 8.864, 22.759], [6.938, 0.874, 19.449], [6.984, 10.046, 21.139], [5.268, 6.141, 22.953], [10.278, 2.338, 20.61], [7.015, 8.912, 24.718], [3.627, 0.365, 17.316], [7.018, 3.663, 24.72], [2.099, 9.659, 18.979], [0.014, 3.662, 24.717], [0.017, 5.03, 23.243], [8.768, 7.615, 24.347], [8.768, 6.142, 22.956], [0.108, 9.908, 21.154], [8.65, 3.504, 20.528], [3.088, 3.144, 17.165], [10.06, 9.75, 14.286], [0.228, 2.917, 17.217], [6.02, 7.929, 13.097], [5.268, 9.992, 19.244], [6.78, 2.353, 14.05], [10.14, 1.209, 18.561], [7.636, 8.426, 17.653], [9.287, 1.822, 14.166], [1.953, 7.158, 18.949], [9.337, 0.481, 16.613], [1.056, 0.92, 15.219], [3.678, 6.068, 17.079], [6.719, 9.385, 16.591], [7.606, 4.765, 10.835], [8.306, 2.357, 18.873], [4.869, 6.115, 14.422], [5.392, 3.875, 16.131], [5.094, 7.284, 19.061], [3.156, 8.66, 17.426], [1.473, 4.059, 16.885], [2.254, 2.178, 14.098], [1.327, 9.329, 14.101], [4.339, 1.747, 14.771], [5.137, 5.593, 16.145], [0.584, 5.619, 17.175]]}, "structure_after_r2SCAN": {"cell_angstrom": [10.5, 10.5, 30.0], "elements": "O O O O O O Si O Si Si Si O O O O O Si Si Si O O O O O O Si Si Si O O O Si O O O O Si O O O O Si O O O O Si Si O O Si Si O O Si O O O O O Si Si Si Si O O O Si O O O Si O O Hf O O Hf Hf Hf O O O Hf O O O O Hf O O O Hf O O Hf O O O O Hf O Hf O O Hf O O O O O O Hf Hf Hf O Hf Hf O O O Hf Hf O Hf O O O Hf O Hf O O O O O O O O Hf Hf O O Hf O O O O O O Lu O O O O O O Mo Lu O O O O Lu Mo Lu Mo O Mo O", "tags": "01000110010010111010110110011101111010000110111101110000110000011010101022221112112112212212212122211122122221112211111112221112121121212122221111111111111111111111111111", "positions_angstrom": [[2.609, 7.785, 8.265], [6.142, 6.498, 16.902], [5.663, 5.964, 8.482], [4.306, 8.141, 6.317], [8.296, 1.01, 6.153], [5.882, 5.58, 12.019], [7.998, 0.178, 11.206], [8.242, 5.737, 7.477], [5.286, 4.387, 8.416], [8.113, 2.549, 13.167], [10.488, 8.053, 6.431], [6.395, 3.799, 7.406], [1.502, 2.934, 12.515], [2.153, 3.563, 5.697], [3.156, 3.573, 10.616], [1.224, 9.807, 9.479], [1.825, 4.055, 11.435], [8.825, 5.439, 5.99], [1.29, 8.219, 9.091], [3.838, 4.085, 7.754], [4.512, 1.292, 9.905], [2.092, 5.47, 12.229], [0.274, 1.742, 5.986], [7.788, 1.663, 11.817], [7.387, 9.454, 14.887], [6.728, 1.001, 6.484], [0.624, 3.317, 6.231], [9.741, 0.647, 15.145], [7.732, 6.614, 9.791], [9.481, 10.497, 10.635], [6.477, 1.127, 8.111], [5.624, 0.333, 9.203], [4.682, 2.459, 18.828], [6.722, 10.327, 10.277], [4.866, 2.444, 12.215], [6.797, 8.0, 7.501], [10.489, 3.434, 9.301], [1.538, 8.068, 5.913], [9.853, 0.628, 8.181], [2.889, 5.972, 6.241], [6.051, 10.086, 6.06], [2.213, 7.022, 11.855], [0.63, 1.976, 9.84], [4.785, 4.361, 5.337], [5.572, 0.108, 13.334], [0.749, 4.464, 10.318], [4.492, 2.717, 10.672], [0.101, 0.484, 9.57], [9.567, 6.902, 5.693], [8.929, 3.608, 9.544], [6.667, 9.412, 13.401], [5.108, 6.736, 12.712], [9.976, 4.324, 5.661], [4.895, 9.647, 8.381], [7.15, 6.618, 8.294], [6.222, 2.207, 5.5], [1.477, 7.94, 13.061], [1.433, 7.436, 10.514], [7.487, 4.775, 5.228], [0.604, 3.731, 7.785], [3.409, 4.463, 6.22], [5.507, 8.925, 7.063], [6.265, 3.812, 5.786], [5.37, 1.706, 13.545], [3.79, 7.378, 11.972], [0.049, 7.833, 8.082], [5.592, 3.687, 9.885], [2.859, 7.511, 6.681], [8.418, 4.017, 12.706], [9.984, 9.557, 6.082], [7.906, 9.615, 12.422], [9.77, 0.587, 6.574], [8.248, 4.008, 22.631], [1.255, 9.259, 22.638], [6.498, 10.672, 23.116], [2.998, 1.613, 24.645], [8.214, 5.561, 18.979], [2.956, 1.11, 19.35], [1.158, 3.534, 20.535], [4.75, 2.76, 24.219], [-0.394, 5.195, 20.864], [1.415, 4.806, 18.923], [3.004, 9.304, 24.596], [4.433, 2.264, 16.756], [6.444, 5.252, 20.898], [1.251, 6.537, 22.828], [6.501, 6.863, 24.64], [9.709, 7.931, 20.032], [6.5, 5.422, 23.115], [1.251, 4.009, 22.634], [6.222, 1.03, 17.142], [4.753, 4.006, 22.632], [2.999, 10.672, 23.12], [6.635, 7.966, 20.375], [8.25, 9.257, 22.634], [6.376, 6.448, 19.103], [-0.498, 6.863, 24.643], [4.749, 1.285, 22.831], [6.5, 1.614, 24.641], [1.001, 4.223, 14.978], [-0.3, 6.209, 19.078], [2.212, 10.647, 13.345], [8.249, 2.76, 24.216], [3.001, 4.055, 24.59], [3.009, 7.828, 20.829], [1.252, 8.008, 24.22], [1.25, 1.287, 22.83], [-0.5, 1.615, 24.643], [3.002, 6.861, 24.641], [3.033, 2.618, 20.786], [5.243, 9.232, 16.327], [3.026, 5.143, 20.991], [-0.5, 10.674, 23.119], [3.0, 5.422, 23.115], [8.313, 9.288, 20.546], [8.115, 10.63, 19.094], [4.704, 3.797, 20.543], [3.028, 6.345, 19.375], [2.151, 8.895, 15.615], [1.215, 2.02, 19.129], [4.768, 5.163, 19.001], [4.751, 8.009, 24.216], [1.25, 2.76, 24.218], [-0.501, 9.305, 24.594], [4.751, 8.996, 20.558], [2.972, 10.382, 21.019], [6.412, 2.682, 20.836], [8.25, 1.284, 22.828], [1.235, 8.954, 20.458], [4.748, 9.257, 22.632], [6.436, 1.274, 19.368], [6.462, 10.436, 21.022], [4.751, 6.534, 22.826], [9.779, 2.72, 20.505], [6.498, 9.306, 24.591], [3.291, 0.772, 17.204], [6.5, 4.056, 24.593], [1.84, 9.901, 18.831], [-0.503, 4.056, 24.59], [-0.5, 5.424, 23.116], [8.251, 8.009, 24.22], [8.251, 6.536, 22.829], [-0.401, 10.276, 20.975], [8.142, 3.903, 20.415], [2.636, 3.358, 16.774], [10.03, 9.665, 14.351], [-0.267, 3.126, 17.128], [5.986, 8.008, 13.185], [4.76, 10.346, 19.108], [6.728, 2.386, 14.075], [9.659, 1.547, 18.547], [7.434, 8.602, 17.684], [9.206, 1.731, 14.079], [1.371, 7.412, 18.973], [8.881, 0.443, 16.496], [0.803, 0.956, 15.419], [3.298, 6.328, 16.924], [6.887, 9.827, 16.603], [7.626, 4.778, 10.839], [7.834, 2.723, 18.791], [4.573, 6.272, 14.296], [5.114, 4.144, 16.093], [4.534, 7.727, 18.855], [3.335, 9.139, 17.408], [0.958, 4.285, 16.711], [2.037, 2.296, 14.329], [1.336, 9.396, 14.144], [4.217, 1.914, 14.695], [4.769, 5.853, 16.043], [0.097, 5.849, 17.056]]}, "run_times": ["melt and quench of 2 cells with the learned potential PET-MAD, 64 runs (170 atoms): 2,502 to 6,261 s each on 4 vCPUs (AMD EPYC, Intel Xeon).", "r²SCAN relaxation, 128 runs (170 atoms): 121 to 1,230 s each on 16 vCPUs (AMD EPYC, Intel Xeon).", "HSE06 single point, 4 runs (170 atoms): 420 to 879 s each on 16 vCPUs (AMD EPYC)."]}